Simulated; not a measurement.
{"formula": "CuNb13O33", "space_group": "C2/m", "property": "doping limits", "method": {"name": "r²SCAN supercells of the charged native defects, at one k-point, corrected for their size, and set against HSE06's band edges", "program": "VASP 6.6.1, with our DFT code for the band edges and the permittivity, and pydefect 0.10.1 for the correction", "known_error": "Where two crystals' limits differed by 0.75 eV or more, the one with the lower value had reached the higher measured carrier density in 26 of 26 p-type pairs, mostly against three oxides, and 36 of 47 n-type ones, and in wide gaps the limits can be too hopeful by 0.7 eV or more."}, "notes": ["A limit is the Fermi level at which the first of these native defects costs nothing, and says nothing of whether a dopant dissolves or is shallow.", "The remaining notes are on the crystal's structure and ground state.", "r²SCAN binds monovalent Cu in oxides too weakly against divalent Cu and the metal, by about 0.1 eV for each Cu atom in our test against measurement. So it makes Cu₂O unstable against CuO and Cu, though the real one is stable.", "r²SCAN puts Cu's and Ag's filled d levels too high, so such a compound's gap is typically 0.8 to 1.5 eV too narrow, and can close."], "caution": "Some of these results are doubtful; see the notes after them.", "structure": {"cell": {"a": 22.619, "b": 3.811, "c": 15.502, "beta": 91.55}, "sites": [["Cu", "2a", 0, 0, 0], ["Nb", "2c", 0, 0, 0.5], ["Nb", "4i", 0.0694, 0, 0.7285], ["Nb", "4i", 0.088, 0, 0.1805], ["Nb", "4i", 0.1389, 0, 0.9665], ["Nb", "4i", 0.156, 0, 0.4082], ["Nb", "4i", 0.2242, 0, 0.6384], ["Nb", "4i", 0.2927, 0, 0.8726], ["O", "2d", 0, 0.5, 0.5], ["O", "4i", 0.0125, 0, 0.2116], ["O", "4i", 0.0345, 0, 0.6198], ["O", "4i", 0.0731, 0, 0.0486], ["O", "4i", 0.0825, 0, 0.4531], ["O", "4i", 0.102, 0, 0.8649], ["O", "4i", 0.129, 0, 0.2896], ["O", "4i", 0.1526, 0, 0.6931], ["O", "4i", 0.1821, 0, 0.113], ["O", "4i", 0.1959, 0, 0.5267], ["O", "4i", 0.2235, 0, 0.9307], ["O", "4i", 0.2512, 0, 0.3624], ["O", "4i", 0.2664, 0, 0.7637], ["O", "4i", 0.3201, 0, 0.5989], ["O", "4i", 0.3456, 0, 0.0028], ["O", "4i", 0.3884, 0, 0.8336], ["O", "4i", 0.4294, 0, 0.2536]], "relaxed_in": "r²SCAN", "starting_structure": "a measured one from the Crystallography Open Database"}, "values": {"host_band_gap_eV": 1.97, "p_type_limit_above_valence_band_eV": 1.21, "n_type_limit_below_conduction_band_eV": null, "growth_for_these_limits": "the only one that competing phases leave"}, "ground_state": {"method": "r²SCAN", "program": "our DFT code", "energy_above_hull_meV_per_atom": 3, "magnetic_order": "none"}, "notes_on_the_results": {"notes": ["By its imaginary polar vibration the perfect crystal would distort at 0 K, and these numbers are for the undistorted form.", "The limits are from vacancies of Cu, Nb and O; interstitial Cu, Nb and O; the antisites O on Cu, O on Nb, Cu on O, Nb on O, Nb on Cu and Cu on Nb. Of the sites of Nb and O, only three each were calculated. Net charges are in brackets, with any spin. With its electrons paired, each is taken at its usual charges, or, if it has none, at growing charges of both signs, up to one that is too great for it, and beyond 4 only as far as its ions' full charges lead. Unpaired electrons are tried where one of those states has a level for them. A listed state needn't be the defect's stable one anywhere in the gap, and at a high charge may include carriers that the host traps beside it. The supercell has 141 atoms, and its images lie 11.4 Å apart. There, at one mean-value k-point, away from Γ, VASP relaxed 119 defect structures with PBEsol, and then, with r²SCAN, each defect's best at each charge that it held. A relaxation stops, often at its first step in the second functional, once it is predicted to gain under 4 meV more in the first or 8 meV in the second, and that gain is counted. One that runs out of steps may have up to 50 meV left. The size correction (after Kumagai and Oba) uses a static permittivity taken as 42 to over 200 by axis. In our DFT code's perturbation theory with r²SCAN a polar vibration is imaginary, at 131i cm⁻¹, so the crystal has no static permittivity of its own, and that vibration is taken as real and very soft.", "Aligned by the mean electrostatic potential, HSE06's valence-band top lies 0.67 eV below r²SCAN's, and its conduction-band bottom 0.26 eV above r²SCAN's, whose gap is 1.04 eV with the supercell's settings. The chemical potentials are bounded by the crystal's competing phases, calculated in our DFT code with r²SCAN at 0 K, and by O₂ at 1000 K and 1 bar, with free energies from CODATA and the NIST-JANAF tables. Any lower form of its own formula is ignored. These energies put the crystal 3 meV per atom above its competing phases of other formulas, which is within the functional's error, so it is taken as level with them, which narrows the chemical potentials' range or fixes them.", "p-type limit: 1.21 eV, counted from the valence-band top into the gap. With the Fermi level there, interstitial Cu (2+, spin 1/2) costs nothing. This is with chemical potentials, counted from the elements at 0 K, of 0.00 eV for Cu, −6.26 eV for Nb and −1.54 eV for O, in equilibrium with elemental Cu, solid CuO from the Materials Project and solid Nb₂O₅ from the Materials Project.", "In that growth, with the Fermi level at the valence-band top, the formation energies, in the order in which the donors would pin it, are −2.41 eV for interstitial Cu (2+, spin 1/2), −4.01 eV for interstitial Nb (5+), −1.19 eV for the O vacancy (2+), −1.56 eV for Cu on O (3+), −0.48 eV for interstitial Cu (+), −1.46 eV for Nb on O (7+), −0.70 eV for Nb on Cu (4+), −0.48 eV for Nb on O (6+, spin 1/2), 0.25 eV for Nb on Cu (3+, spin 1/2), 0.86 eV for Nb on O (5+), 0.99 eV for Cu on O (2+, spin 1/2), 4.29 eV for Nb on O (4+, spin 1/2), 5.34 eV for Nb on O (3+), 2.34 eV for Cu on O (+), 2.85 eV for O on Cu (+), 8.20 eV for Nb on O (+) and 8.32 eV for O on Nb (+). Interstitial Cu (2+, spin 1/2) has 4 O at 1.88 to 1.93 Å.", "n-type limit: not settled, since a calculation gave no energy for Cu on Nb (4−), which might pin first. The structures that did settle put it at 0.72 eV or more, counted from the conduction-band bottom into the gap. With the Fermi level at that value, the Cu vacancy (−) costs nothing. This is in the same growth.", "In that growth, with the Fermi level at the conduction-band bottom, the formation energies, in the order in which the acceptors would pin it, are −0.72 eV for the Cu vacancy (−), −1.40 eV for the Nb vacancy (5−), −0.52 eV for the Nb vacancy (4−, spin 1/2), −0.19 eV for interstitial O (2−), 0.94 eV for O on Nb (5−), 0.44 eV for interstitial O (−, spin 1/2), 3.37 eV for O on Nb (3−), 1.40 eV for O on Cu (−), 4.19 eV for O on Nb (2−, spin 1/2) and 10.52 eV for Nb on O (−). For O on Nb (−) there is only a rough estimate from PBEsol, by which it would pin the Fermi level later. Around the Cu vacancy (−), its 2 nearest O (at first 1.80 Å away) move about 0.05 Å inwards.", "O on Cu (3+), O on Cu (2+), O on Nb (3+) and O on Nb (2+) are left out, since each doesn't hold that charge here, and takes electrons from the valence band or from distant atoms. Nb on O (2+), O on Cu (3−), O on Cu (2−), O on Nb (7−), O on Nb (6−), Cu on O (−), Nb on O (3−) and Nb on O (2−) are left out, since each doesn't hold that charge here, and gives electrons to the conduction band or to distant atoms. Whether a defect holds a charge was tested only in PBEsol or r²SCAN, so a state that is left out might be held with the Fermi level between r²SCAN's band edge and HSE06's. One of the runs for each of O on Cu (3+), O on Nb (+), Nb on O (3+) and O on Nb (−) gave no usable energy, so a cheaper form may have been missed."]}, "run_times": {"this_property": ["Our DFT code, r²SCAN single point (47 atoms, 20 k-points): 11 s on 16 vCPUs (AMD EPYC).", "Our DFT code, HSE06 single point with band energies (47 atoms, 20 k-points, bands at 3 k-points): 8.5 min on 32 vCPUs (Intel Xeon).", "Our DFT code, r²SCAN single point with band energies (47 atoms, 40 k-points, bands at 4 k-points): 11 s on 16 vCPUs (AMD EPYC).", "Our DFT code, r²SCAN DFPT Γ-point phonons, permittivity and Born charges with their ground state (47 atoms, 40 k-points, further k-points of its own for the field's response): 9.4 min on 16 vCPUs (AMD EPYC).", "pydefect, finite-size charge corrections, 141 runs: 2 to 6 s each on 4 vCPUs, summing to 8.4 min.", "Its runs, timed or not, include those on the perfect crystal, and any on an element, but not those behind its hull of competing phases."]}}